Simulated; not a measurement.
{"material": "amorphous Ta₆₄Al₁₉Hf₁₇ oxide", "nominal_atomic_percent": {"Al": 5.89, "Hf": 5.27, "O": 68.99, "Ta": 19.84}, "how_its_cells_were_made": "The learned potential PET-MAD-S 1.6 cooled 6 melts of about 101 atoms (starting temperature 3900 to 4400 K) at 85 to 96 K/ps, with its pressure corrected to DFT's, to 45% of their starting temperature, and then to 300 K in a few ps. VASP, in r²SCAN+rVV10 without spin, then relaxed each glass's atoms and volume at 0 K. Springs kept the hot anions from pairing. So fast a quench leaves more disorder than a real glass has, and the composition may really crystallise or unmix.", "cell": "Number 5 of 6. One cell's values scatter about the glass's.", "atoms_in_the_cell": {"Al": 6, "Hf": 5, "O": 69, "Ta": 20}, "structure": {"method": "A learned potential's quench, last relaxed in r²SCAN+rVV10 by our DFT code.", "cubic_cell_side_angstrom": 10.971, "positions_angstrom": {"Al": [[2.26, 4.51, 8.63], [4.23, 2.12, 7.98], [9.55, 3.76, 10.03], [1.47, 2.39, 10.09], [5.81, 3.22, 5.9], [0.53, 5.61, 6.0]], "Hf": [[4.31, 6.45, 10.43], [2.08, 2.96, 5.96], [10.17, 0.06, 6.09], [9.14, 0.86, 9.34], [10.43, 8.05, 3.24]], "O": [[9.92, 9.31, 4.82], [8.88, 6.82, 2.9], [1.4, 4.38, 10.15], [8.39, 9.79, 6.57], [10.62, 10.69, 8.11], [6.34, 4.85, 6.27], [5.56, 10.03, 7.57], [3.88, 10.61, 4.01], [10.52, 6.94, 5.14], [4.48, 8.12, 9.29], [8.02, 2.89, 9.73], [10.92, 6.86, 10.21], [5.25, 1.85, 9.72], [6.96, 4.6, 0.91], [3.13, 1.08, 6.81], [7.56, 7.2, 5.66], [8.21, 10.89, 2.84], [9.06, 5.15, 9.05], [2.6, 6.57, 0.49], [4.03, 8.89, 1.9], [1.06, 10.68, 5.41], [10.13, 4.48, 0.56], [10.28, 10.55, 10.55], [5.51, 2.78, 4.13], [6.81, 8.58, 2.35], [5.88, 1.86, 7.16], [6.45, 0.1, 5.12], [0.1, 2.09, 6.11], [4.27, 5.4, 4.71], [3.53, 0.44, 0.78], [9.81, 7.67, 7.8], [5.51, 2.64, 1.06], [1.57, 2.32, 0.88], [1.63, 4.69, 4.83], [3.08, 6.01, 8.74], [1.26, 9.16, 3.03], [10.62, 2.4, 9.64], [1.59, 9.25, 0.2], [7.62, 2.82, 5.31], [7.51, 10.67, 8.89], [0.54, 7.03, 1.84], [4.16, 4.48, 2.19], [10.73, 1.06, 2.26], [4.81, 7.06, 6.92], [1.38, 4.55, 2.18], [1.28, 4.35, 7.22], [9.73, 9.12, 1.72], [1.87, 8.83, 8.51], [9.95, 4.66, 6.14], [5.84, 10.0, 10.81], [10.32, 3.36, 3.63], [7.57, 2.72, 2.61], [1.74, 6.82, 6.57], [4.01, 3.37, 6.57], [2.74, 6.99, 3.2], [2.1, 2.28, 3.96], [3.33, 9.08, 6.32], [2.84, 2.86, 8.87], [8.25, 0.81, 0.26], [9.13, 1.08, 4.7], [7.43, 7.87, 8.96], [8.37, 7.0, 0.24], [8.66, 1.29, 7.32], [6.51, 5.62, 3.28], [5.84, 0.35, 2.43], [5.67, 6.87, 0.73], [5.27, 8.14, 4.44], [1.85, 0.68, 9.61], [5.29, 4.77, 9.7]], "Ta": [[0.87, 2.61, 2.56], [3.02, 7.61, 7.56], [5.74, 6.41, 5.48], [9.56, 3.07, 5.3], [0.68, 5.58, 0.55], [2.18, 8.31, 1.71], [2.91, 5.24, 3.43], [0.95, 10.1, 9.55], [7.33, 1.28, 3.8], [7.01, 0.23, 6.98], [9.16, 6.9, 9.5], [9.45, 10.92, 1.45], [7.32, 6.85, 1.84], [5.98, 3.9, 2.62], [6.13, 9.17, 9.17], [5.26, 9.46, 3.16], [5.21, 0.71, 0.57], [6.33, 3.45, 10.46], [2.87, 10.64, 5.56], [9.14, 8.0, 6.08]]}}, "density": {"method": "The volume that VASP's r²SCAN+rVV10 gave after the learned potential's quench.", "known_error": "It was 4% from the measured density (root mean square) in 45 oxide glasses and dense films.", "g_per_cm3": 7.27}, "thermal_conductivity": {"method": "Calculated by the harmonic theory of Allen and Feldman, in r²SCAN+rVV10 without spin, by our plane-wave PAW DFT code. That relaxed the cell's atoms again at its volume, to 0.003 eV/Å, and found its force constants by perturbation theory, at 500 eV and Γ. They were interpolated to 4×4×4 wavevectors, with the long-ranged forces of the Born charges. A mode's diffusivity sums its couplings to the others by the heat flux, and we gave that sum's delta function a Gaussian's standard deviation of 1.1 meV, which is four spacings of the lower half of the modes. The modes have Bose–Einstein statistics, and the structure is frozen at every temperature. Anharmonicity, the long free paths of sound waves, any electrons' heat and a film's interfaces are left out.", "known_error": "It usually reads low, and it failed its check on films. For about 55 bulk oxide glasses at room temperature, it gave a median 0.8 of the measured value, and 0.65 to 1.1 for eight in ten. About a quarter of those were measured as diffusivities, which we multiplied by our own heat capacities. For 19 oxide and nitride films the median was 0.8 too, but that range was 0.5 to 1.6, and it predicted the changes between one laboratory's films no better than assuming none. In–Zn and In–Ga–Zn oxides read 0.45 to 0.75, and no oxide of Hf or Zr could be checked. Other temperatures are nearly unchecked, and the cold values can be much lower still, as Si₃N₄'s was at 100 K.", "at_300_k_w_per_m_k": 0.706, "along_x_y_and_z_at_300_k_w_per_m_k": [0.692, 0.693, 0.733], "by_temperature_w_per_m_k": {"100 K": 0.356, "150 K": 0.485, "200 K": 0.581, "250 K": 0.652, "300 K": 0.706, "400 K": 0.777, "500 K": 0.82, "600 K": 0.846}}, "dielectric_response": {"method": "Perturbation theory in r²SCAN+rVV10 by our DFT code, on a shifted 2×2×2 mesh, with the ions' part from the harmonic modes at Γ. One soft mode can dominate that part in a cell.", "known_error": "These weren't themselves checked against measurements. In 356 oxide cells both constants were a median 2% above those of a method in VASP, whose static constant erred by about 25% against measured oxides. That one was 1.6 to 1.8 times too high for five of nine films with much La or Zr, and only 0.4 to 0.6 of the four highest measured constants, those of Nb₂O₅, SrTa₂O₆, LaLuO₃ and a bismuth borate.", "electronic_dielectric_constant": 4.02, "static_dielectric_constant": 16.6, "mean_born_charges_e": {"Al": 3.32, "Hf": 5.13, "O": -2.34, "Ta": 5.79}}, "run_times": ["r²SCAN+rVV10 relaxation, perturbation theory with a field and Allen–Feldman sums in our DFT code (100 atoms): 821 s on 16 vCPUs (AMD EPYC)."]}